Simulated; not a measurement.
{"formula": "Zr5TiIn6", "space_group": "Immm", "property": "electric field gradients and quadrupole couplings", "method": {"name": "r²SCAN", "program": "dft", "known_error": "In our tests on 74 crystals, none a known magnet or with a U, 83 quadrupole couplings lay typically 10% from the measured ones, but small ones can be far off, and in four salts with nearly degenerate d orbitals Fe's Mössbauer splittings were mostly 1.6 to 3 times too large."}, "notes": ["The gradients are for atoms at rest. Vzz is the tensor's principal value of largest size. A coupling is the size of eQVzz/h, for the isotope's tabulated quadrupole moment Q (Stone, IAEA, INDC(NDS)-0833, 2021). A site's number counts its element's sites in the structure's order.", "Spin–orbit coupling is left out, which can move the gradients at and beside In. In our tests it moved some heavy elements' by next to nothing, and Bi's in Bi₂Se₃ by over half.", "The gradients are those of the magnetic state, whose order, uneven filling of the orbitals or slight distortion can give a site a gradient or an asymmetry that the structure's symmetry forbids. Where it makes a site's atoms differ, the largest is given. An NQR line leaves out the hyperfine field of that order, which would split it.", "The remaining notes are on the crystal's structure and ground state.", "r²SCAN can give a metal moments that are too large, or that the real one lacks, and can choose the wrong order."], "caution": "Some of these results are doubtful; see the notes after them.", "structure": {"cell": {"a": 4.398, "b": 8.885, "c": 13.221}, "sites": [["Zr", "2a", 0, 0, 0], ["Zr", "4i", 0, 0, 0.3375], ["Zr", "4j", 0.5, 0, 0.1666], ["Ti", "2d", 0.5, 0, 0.5], ["In", "4h", 0, 0.2476, 0.5], ["In", "8l", 0, 0.2512, 0.1654]], "relaxed_in": "r²SCAN", "starting_structure": "a calculated one from the Alexandria database"}, "values": {"sites": {"Zr1": {"Vzz_1e21_V_per_m2": 4.75, "asymmetry": 0.16, "isotope": "91Zr", "quadrupole_coupling_size_MHz": 20.2, "highest_NQR_line_MHz": 6.04}, "Zr2": {"Vzz_1e21_V_per_m2": 4.67, "asymmetry": 0.03, "isotope": "91Zr", "quadrupole_coupling_size_MHz": 19.9, "highest_NQR_line_MHz": 5.97}, "Zr3": {"Vzz_1e21_V_per_m2": 4.93, "asymmetry": 0.04, "isotope": "91Zr", "quadrupole_coupling_size_MHz": 21.0, "highest_NQR_line_MHz": 6.29}, "Ti": {"Vzz_1e21_V_per_m2": 2.68, "asymmetry": 0.37, "isotope": "49Ti", "quadrupole_coupling_size_MHz": 16.0, "highest_NQR_line_MHz": 3.39}, "In1": {"Vzz_1e21_V_per_m2": -14.7, "asymmetry": 0.18, "Vzz_axis": "along b", "isotope": "115In", "quadrupole_coupling_size_MHz": 274, "highest_NQR_line_MHz": 45.6}, "In2": {"Vzz_1e21_V_per_m2": -14.7, "asymmetry": 0.12, "Vzz_axis": "at 87° to its shortest bond (to In)", "isotope": "115In", "quadrupole_coupling_size_MHz": 275, "highest_NQR_line_MHz": 45.7}}}, "ground_state": {"method": "r²SCAN", "program": "dft", "energy_above_hull_meV_per_atom": 8, "magnetic_order": "antiferromagnetic"}, "notes_on_the_results": {"notes": ["By Löwdin's projections, In1's p orbital along the axis of Vzz holds 0.98 electrons, and the two across it 0.73 each on average; In2's p orbital along the axis of Vzz holds 0.97 electrons, and the two across it 0.73 each on average. These counts move charge from anions to cations, so they compare only between sites with like neighbours, and to about 0.03 electron. In our tests such counts followed large changes of a gradient, but not always those of about 10%.", "At Zr1, Zr2, Zr3 and Ti, a coarser mesh of k-points may change the gradient by up to a quarter, or by 0.04 × 10²¹ V/m² where it is small."]}, "run_times": {"this_property": ["r²SCAN single point with electric field gradients, 2 runs (24 atoms, spin-polarised): 93 s (192 k-points) and 2.6 min (384 k-points) on 16 vCPUs (AMD EPYC).", "r²SCAN single point (24 atoms, 200 k-points, spin-polarised): 69 s on 16 vCPUs (AMD EPYC).", "Together these used 85 vCPU-minutes."]}}